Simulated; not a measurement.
{"formula": "TeO3", "space_group": "C2/m", "property": "spin–orbit splittings at the band edges", "method": {"name": "r²SCAN with spin–orbit coupling", "program": "dft", "known_error": "In our tests on 11 semiconductors with no atom heavier than tellurium, r²SCAN's split-off energies were typically 5% under the measured ones (in Carrier and Wei, arXiv:cond-mat/0403409), while its gaps are usually too narrow, and its spin splittings have had only one test against measurement (Sakano et al., arXiv:1205.3005)."}, "notes": ["The bands, and so the gap, were made self-consistent with spin–orbit coupling, with no atom moved.", "The crystal has an inversion, which with time reversal keeps every level twofold, so no band's spins are split.", "Coordinates of k are in the reciprocal axes of the conventional cell.", "The remaining notes are on the crystal's structure and ground state.", "The gap in r²SCAN+rVV10 is typically 20 to 30% too narrow, by our tests."], "caution": "The crystal's structure or ground state is in some doubt; see the notes after the results.", "values": {"r²SCAN_gap_without_the_coupling_eV": 2.85, "r²SCAN_gap_with_the_coupling_eV": 2.86, "valence_top_at": "near k = (0.31, 0.98, −0.35)", "conduction_bottom_at": "Γ", "valence_spin_splitting_meV": 0, "valence_spin_splitting_coefficient_α_eV_Å": 0, "conduction_spin_splitting_meV": 0, "conduction_spin_splitting_coefficient_α_eV_Å": 0}, "measured": ["Measured on TeO3 (VF3-type rhombohedral (phase I, beta-TeO3), R-3c): band gap 3.25 eV (powder)."], "structure": {"cell": {"a": 5.166, "b": 8.939, "c": 4.975, "beta": 109.62}, "sites": [["Te", "4g", 0, 0.1664, 0], ["O", "4i", 0.1961, 0, 0.2314], ["O", "8j", 0.2375, 0.1885, 0.7707]], "relaxed_in": "r²SCAN+rVV10", "starting_structure": "a calculated one from the Alexandria database"}, "ground_state": {"method": "r²SCAN+rVV10", "program": "dft", "energy_above_hull_meV_per_atom": 72, "magnetic_order": "none"}, "notes_on_the_results": {"notes": ["Without the coupling, neither edge is a threefold level that lies clear of the other bands, so no split-off energy is given.", "The remaining notes are on the crystal's structure and ground state.", "The crystal lies 72 meV per atom above another structure of this formula, a measured one (COD 7035629) in space group R-3c, whose strongest bonds, judged by their lengths, form a three-dimensional network."]}, "run_times": {"this_property": ["r²SCAN single point, 2 runs (8 atoms): 7 s (100 k-points) and 12 s (392 k-points) on 4 vCPUs (AMD EPYC).", "r²SCAN single point with band energies, 3 runs (8 atoms, 100 k-points): from 5 s (bands at 15 k-points) to 10 s (bands at 187 k-points) on 4 vCPUs (AMD EPYC), summing to 20 s.", "r²SCAN+SOC single point with band energies (8 atoms, 100 k-points, with a search for the band edges over many further k-points): 4 s on 16 vCPUs (AMD EPYC).", "Together these used 3.7 vCPU-minutes."]}}